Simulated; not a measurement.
{"formula": "BaRh2Ge2", "space_group": "P2_1/c", "property": "Bader charges", "method": {"name": "r²SCAN, with Bader's analysis of the density", "program": "our DFT code", "known_error": "In our tests on over 100 crystals, our DFT code's and VASP's mean charges of an element differed by 0.01 e in the median, and by about 0.3 e at most, in perchlorates, where our DFT code's match a calculation with all the electrons."}, "notes": ["Sites are numbered by element in the order of the structure's list, and are given only where an element's atoms differ by 0.05 e or more.", "A Bader charge is not an oxidation state: in a salt it's usually smaller, and in an alloy it also counts how the atoms share the space.", "Our own script averages the atoms' charges, and gives any maximum of the density on a bond between two like atoms of a non-metal or metalloid to those atoms.", "Electrons between the atoms, as in an electride, count as an atom's unless the density has a maximum there."], "caution": "The crystal's structure or ground state is in some doubt; see the notes after the results.", "structure": {"cell": {"a": 8.179, "b": 6.772, "c": 7.884, "beta": 92.85}, "sites": [["Ba", "4e", 0.234, 0.115, 0.4949], ["Rh", "4e", 0.1439, 0.6652, 0.6695], ["Rh", "4e", 0.3755, 0.6019, 0.3894], ["Ge", "4e", 0.0747, 0.5797, 0.3663], ["Ge", "4e", 0.4405, 0.6517, 0.6885]], "relaxed_in": "r²SCAN", "starting_structure": "a calculated one from the Open Quantum Materials Database"}, "values": {"mean_charges_e": {"Ba": 1.33, "Rh": -0.7, "Ge": 0.04}, "charges_of_unlike_sites_e": {"Rh1": -0.74, "Rh2": -0.66}, "mean_basin_volumes_Å3": {"Ba": 26.7, "Rh": 21.7, "Ge": 19.5}}, "ground_state": {"method": "r²SCAN", "program": "our DFT code", "energy_above_hull_meV_per_atom": 16, "magnetic_order": "none"}, "notes_on_the_results": {"notes": ["The remaining notes are on the crystal's structure and ground state.", "The crystal lies 16 meV per atom above another structure of this formula, one from the Materials Project in space group I4/mmm."]}, "run_times": {"this_property": ["Our DFT code, r²SCAN single point with Bader charges (20 atoms, 210 k-points): 63 s on 16 vCPUs (Intel Xeon)."]}}